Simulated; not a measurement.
{"formula": "Ba3PaPu2O9", "space_group": "C2/m", "property": "relaxed structure and formation energy", "method": {"name": "r²SCAN+U (U = 1 eV on Pu)", "program": "dft", "known_error": "On 18 oxides and halides of Np and Pu in our tests, each left out of the fit of its elements' energies, it missed measured formation enthalpies by 0.04 eV per atom on average, but, partly against estimated enthalpies, it put some halides 0.05 to 0.27 too low."}, "notes": ["A learned potential took the relaxation's first steps, and DFT finished it. No distortion of lower symmetry was looked for, except any that an order of spins or orbitals brings, so the crystal may be unstable against one.", "The values with spin–orbit coupling rest on a further run, with no atom moved and the spins started along c. All the others leave it out.", "The hull is built from a list of measured and predicted phases of these elements, in the same method. Most of those were relaxed by a learned potential and then loosely by DFT, which in a few left the potential's cell as it was.", "The energies of the metals with a U, and of O₂, F₂ and Cl₂, each have a shift that is fitted to measured formation enthalpies.", "The density takes Pu's mass number as 244.", "A label such as Ba1 counts that element's sites, in the structure's order.", "The formation energy is relative to bcc Ba, tetragonal Pa, Pu's fitted energy and O₂'s fitted energy.", "Our list of phases has no other structure of this formula, so none was compared.", "Few compounds of Pa have been made, so a missing competing phase is likelier than usual.", "The moments on plutonium are the spins alone, without the orbital moment, which opposes the spin and is usually as large or larger. The real moments on plutonium, and their order, may be quite different, or they may vanish.", "Protactinium and plutonium have no stable isotopes, so this crystal is radioactive.", "Its gap is called direct or indirect in the zone of the magnetic cell, which is twice as large as the crystal's primitive cell and folds its bands.", "The formation energy isn't corrected for spin–orbit coupling.", "In our tests on NpO₂ and PuO₂, the gap in r²SCAN+U was 0.9 to 1.4 eV too narrow (against the measured gaps in McCleskey et al., J. Appl. Phys. 113, 013515, 2013).", "r²SCAN+U can choose the wrong magnetic order, or give one to a crystal that really has none."], "caution": "Some of these results are doubtful; see the notes after them.", "values": {"formation_energy_eV_per_atom": -3.489, "energy_above_hull_meV_per_atom": 37, "band_gap_eV": 0.4, "gap_is_direct": true, "least_direct_gap_eV": 0.4, "density_g_per_cm3": 8.13, "volume_Å3_per_atom": 17.37, "magnetic_order": "antiferromagnetic", "kind_of_order_is_decided_in_this_method": true, "net_moment_μB_per_formula_unit": 0.0, "band_gap_with_spin_orbit_eV": 0.35, "dimensions_of_bonding": 3, "is_polar": false, "nearest_neighbours_Å": {"Pa–O": 2.16, "Pu–O": 2.19, "Ba–O": 2.78}, "neighbours": {"Ba1": "10 O (4 at 2.88 and 6 at 3.12 Å) [2 more O at 3.72 Å]", "Ba2": "12 O at 2.78 to 3.56 Å [distorted BaO₁₂ cuboctahedron]", "Pa": "6 O (4 at 2.16 and 2 at 2.21 Å) [PaO₆ octahedron]", "Pu": "6 O at 2.19 to 2.32 Å [PuO₆ octahedron, angles 81 to 99°]", "O1 and O2": "2 Pu at 2.19 to 2.27 Å (180° apart) and 4 Ba at 2.98 to 3.12 Å", "O3": "1 Pa at 2.21 Å, 1 Pu at 2.32 Å and 3 Ba (1 at 2.79 and 2 at 3.20 Å)", "O4": "1 Pa at 2.16 Å, 1 Pu at 2.31 Å and 4 Ba (2 at 2.78 to 2.88 and 2 at 3.49 to 3.56 Å)"}, "shortest_distances_of_other_pairs_Å": {"Ba–Pu": 3.7, "Ba–Pa": 3.86}, "lowest_mixture_of_other_formulas": [{"formula": "Ba2PaPuO6", "space_group": "P2_1/c", "share_of_atoms": 0.667, "formation_energy_eV_per_atom": -3.599, "structure_is_by_analogy": true}, {"formula": "BaPuO3", "space_group": "Pnma", "share_of_atoms": 0.333, "formation_energy_eV_per_atom": -3.381, "structure_is_from": "the Materials Project"}], "energy_above_that_mixture_meV_per_atom": 37}, "structure": {"cell": {"a": 10.832, "b": 6.232, "c": 7.722, "beta": 90.86}, "sites": [["Ba", "2a", 0, 0, 0], ["Ba", "4i", 0.336, 0, 0.3085], ["Pa", "2c", 0, 0, 0.5], ["Pu", "4i", 0.3374, 0, 0.8272], ["O", "2b", 0, 0.5, 0], ["O", "4e", 0.25, 0.25, 0], ["O", "4i", 0.1914, 0, 0.6038], ["O", "8j", 0.0456, 0.2434, 0.3119]], "relaxed_in": "r²SCAN+U (U = 1 eV on Pu)", "before_relaxation": {"source": "a calculated one from the Alexandria database", "space_group": "P-3m1", "cell": {"a": 6.302, "c": 7.728}, "sites": [["Ba", "1a", 0, 0, 0], ["Ba", "2d", "1/3", "2/3", 0.3196], ["Pa", "1b", 0, 0, 0.5], ["Pu", "2d", "1/3", "2/3", 0.8345], ["O", "3e", 0.5, 0, 0], ["O", "6i", 0.1627, 0.8373, 0.6643]]}}, "notes_on_the_results": {"notes": ["The crystal's relaxation began in space group P-3m1 with 15 atoms in the primitive cell, and didn't keep that symmetry.", "Through its 10 O, Ba1 shares faces with 6 Ba and 4 Pu, edges with 2 Pa and 2 Pu, and corners with 10 Ba. Through its 12 O, Ba2 shares faces with 6 Ba, 3 Pa and 5 Pu, and corners with 11 Ba. Through its 6 O, Pa shares faces with 6 Ba, edges with 2 Ba, and corners with 6 Pu. Through its 6 O, Pu shares faces with 7 Ba, an edge with 1 Ba, and corners with 3 Pa and 3 Pu (Pu–O–Pu 180°).", "Occupations of the f shells' natural orbitals, out of 1 for each spin, with U = 1 eV on Pu: Pu, majority 0.99 × 4, 0.59, 0.12, 0.11 and minority 0.08 × 2, 0.07, 0.03 × 3, 0.00. These 5f orbitals are found without spin–orbit coupling, which would mix them, so the real states are combinations of them.", "The electrons with a U may settle in several states, and this is the lowest that a search found in this cell. The orbitals with a U have less symmetry than the starting structure, and the atoms were free to follow. An order of f orbitals can distort a crystal far more here than it really does.", "Spin–orbit coupling changes the gap by at most a third, and on average narrows the direct gaps by under a third of the least one, so the bands are taken not to be inverted by it."]}, "run_times": {"relaxation_and_ground_state": ["The learned potential PET-OMat, first guess at the structure, which DFT may not use (15 atoms): 10 s on 4 vCPUs (Intel Xeon).", "r²SCAN+U single point, 14 runs (spin-polarised): from 51 s to 8.0 min (both of those: 15 atoms, 36 k-points) on 4 vCPUs (Intel Xeon), summing to 40 min.", "r²SCAN+U single point, 13 runs (spin-polarised): from 47 s (30 atoms, 24 k-points, light settings) to 4.1 min (30 atoms, 72 k-points) on 16 vCPUs (Intel Xeon), summing to 21 min.", "r²SCAN+U search for the lowest filling of the orbitals, 3 runs (spin-polarised, light settings): from 98 s (30 atoms, 9 k-points) to 4.8 min (15 atoms, 16 k-points) on 4 vCPUs (Intel Xeon), summing to 11 min.", "r²SCAN+U relaxation, 3 runs (15 atoms, spin-polarised): from 5.8 min (80 k-points, 7 steps) to 13 min (72 k-points, 16 steps) on 16 vCPUs (Intel Xeon), summing to 31 min.", "r²SCAN+U single point with band energies, 3 runs (30 atoms, spin-polarised): from 90 s (24 k-points, bands at 14 k-points) to 4.6 min (72 k-points, bands at 91 k-points) on 16 vCPUs (Intel Xeon), summing to 8.9 min.", "r²SCAN+U+SOC single point with band energies (30 atoms, 24 k-points, bands at 14 k-points): 16 min on 16 vCPUs (Intel Xeon).", "r²SCAN+U+SOC single point with band energies (30 atoms, 24 k-points, with a search for the band edges over many further k-points): 38 min on 32 vCPUs (Intel Xeon).", "Together these used 44 vCPU-hours."]}}